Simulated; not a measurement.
{"material": "monolayer SnO on Re(10-10)", "family": "contacts to monolayer semiconductors", "design": {"channel": "SnO", "contact": "Re", "face": "(10-10)"}, "system": "monolayer SnO on Re(10-10)", "channel": "SnO", "contact": "Re", "contact_structure": "hcp", "contact_face": "(10-10)", "method": "One unstrained sheet on a slab of the contact, relaxed in r²SCAN+rVV10 by our DFT code, with 0.1 eV of Gaussian smearing, from a structure that the learned potential PET-MAD had chosen and relaxed. The free sheet's HSE06 band edges, with spin–orbit shifts from r²SCAN in VASP, are placed by the electrostatic potential at the sheet's innermost atoms. The values are the cells' weighted mean.", "check_against_measurements": {"summary": "Against published spectra of 18 monolayers on clean conductors (such as those of Bruix et al.), hole barriers were 0.20 eV off (root mean square, and 0.64 at worst), and the change from one channel to another 0.13 eV off, while three monolayer transistors' electron barriers (Xing et al. and Liu et al.) were 0.16 to 0.63 eV under the calculated ones. The change from one contact to another is much less sure: in those spectra it was 0.23 eV off, no better than predicting no change (0.20), and in devices, mostly of thicker flakes that were calculated as one sheet, it was 0.34 eV off against 0.42, a gain that rests on one laboratory's series, with only 5 of 14 large calculated changes measured at half their size or more. One more measured contact gave no result, as its relaxation didn't settle. A later comparison, with one spectrum each of MoSSe, WSSe, PtTe₂, phosphorene, arsenene and PbI₂ (such as that of Sakano et al.), was worse: their hole barriers were 0.38 eV off (0.73 for phosphorene), and a change of channel 0.41 eV, against 0.73 for predicting none. Beyond those, only the dichalcogenides of Mo and W, PtSe₂, InSe and GaSe were compared. The other properties, the metallic compounds and most of the other contacts weren't.", "properties": {"electron barrier": {"bar": "missed, with an error of 0.23 eV in a change of contact in spectra, against 0.20 for predicting no change, though it met the bar in devices and, over all the spectra, for a change of channel", "least_change_taken_as_resolved": "0.45 eV"}, "hole barrier": {"bar": "missed, with an error of 0.23 eV in a change of contact in spectra, against 0.20 for predicting no change, though it met the bar in devices and, over all the spectra, for a change of channel", "least_change_taken_as_resolved": "0.45 eV"}}, "failed": {"a barrier's change between two contacts, against spectra": "an error in a change of 0.23 eV, against a bar of 0.40 and 0.20 for predicting no change, though it beat that against devices"}}, "limits": "This is an ideal, clean and static contact to an undoped sheet, unlike a metal that is evaporated straight onto one. The free sheet's edges are moved rigidly, which leaves out the contact's screening of the gap and the mixing of their states. Barriers read from transistors can be far lower. Only pure Fe, Co and Ni have spin, and no charge density wave is looked for, though a contact's free top layer can relax into one. The sheet can shift one thin slab's work function by up to about 0.3 eV.", "caution": "Some of these results are doubtful; see the notes after them.", "definitions": "The electron barrier is the sheet's conduction edge less the Fermi level, and the hole barrier the Fermi level less its valence edge. The spacing is between the two facing planes of atoms. The work of separation parts the two without letting either relax.", "free_sheet": {"structure": "litharge type", "lattice_A": [3.755, 3.755], "ionisation_energy_eV": 6.131, "electron_affinity_eV": 2.143}, "values": {"electron_barrier_eV": 1.676, "hole_barrier_eV": 2.312, "work_function_of_slab_underside_eV": 4.813, "vacuum_level_change_on_adding_sheet_eV": -0.947, "rigid_work_of_separation_J_per_m2": 1.821, "spacing_between_outer_planes_A": 2.38}, "cells": [{"contact_thickness": "8 planes", "contact_strains": [0.0171, -0.0302], "area_A2": 84.59, "weight": 0.5, "values": {"electron_barrier_eV": 1.693, "hole_barrier_eV": 2.295, "work_function_of_slab_underside_eV": 4.829, "vacuum_level_change_on_adding_sheet_eV": -0.946, "rigid_work_of_separation_J_per_m2": 1.833, "spacing_between_outer_planes_A": 2.381}, "largest_force_eV_per_A": 0.025, "structure_from_learned_potential": {"cell_A": [[3.755, 3.755, 0.0], [-11.265, 11.265, 0.0], [0.0, 0.0, 26.604]], "symbols": ["Sn", "Sn", "O", "O", "Sn", "Sn", "O", "O", "Sn", "Sn", "O", "O", "Sn", "Sn", "O", "O", "Sn", "Sn", "O", "O", "Sn", "Sn", "O", "O", "Re", "Re", "Re", "Re", "Re", "Re", "Re", "Re", "Re", "Re", "Re", "Re", "Re", "Re", "Re", "Re", "Re", "Re", "Re", "Re", "Re", "Re", "Re", "Re", "Re", "Re", "Re", "Re", "Re", "Re", "Re", "Re", "Re", "Re", "Re", "Re", "Re", "Re", "Re", "Re", "Re", "Re", "Re", "Re", "Re", "Re", "Re", "Re", "Re", "Re", "Re", "Re", "Re", "Re", "Re", "Re"], "positions_A": [[-9.126, 9.437, 19.408], [-7.345, 11.449, 17.115], [-9.187, 11.428, 18.499], [-7.31, 9.49, 18.206], [-9.025, 13.398, 19.587], [-7.193, 15.339, 17.327], [-8.947, 15.417, 18.617], [-7.304, 13.274, 18.236], [-5.064, 6.239, 19.407], [-3.171, 8.104, 17.075], [-5.163, 7.934, 18.002], [-3.024, 6.37, 18.27], [-5.314, 9.67, 19.352], [-3.38, 11.496, 16.978], [-5.423, 11.399, 18.022], [-3.297, 9.841, 18.486], [-1.358, 2.412, 19.604], [0.524, 4.266, 17.328], [-1.197, 4.405, 18.554], [0.427, 2.285, 18.319], [-1.214, 6.397, 19.484], [0.73, 8.17, 17.157], [-1.167, 8.219, 18.165], [0.674, 6.301, 18.242], [1.088, 4.281, 14.774], [-0.006, -0.002, 14.772], [-1.585, 4.811, 14.842], [-3.212, 9.666, 14.903], [-4.285, 5.37, 14.753], [-5.892, 10.18, 14.74], [-8.601, 10.739, 14.825], [1.874, 1.886, 14.08], [-6.694, 12.631, 14.077], [-0.81, 2.417, 14.083], [-2.402, 7.215, 14.084], [0.258, 6.685, 14.076], [-5.086, 7.774, 14.059], [-7.783, 8.346, 14.087], [2.414, 4.023, 12.486], [-9.924, 10.996, 12.486], [-0.268, 4.56, 12.486], [-1.877, 9.387, 12.486], [-2.95, 5.096, 12.486], [-4.56, 9.924, 12.486], [-7.242, 10.46, 12.486], [-8.046, 12.874, 11.703], [-5.364, 12.337, 11.703], [0.536, 2.146, 11.703], [-1.073, 6.973, 11.703], [-2.146, 2.682, 11.703], [-3.755, 7.51, 11.703], [-6.437, 8.046, 11.703], [3.755, 3.755, 10.065], [-8.583, 10.728, 10.065], [1.073, 4.291, 10.065], [-4.291, 5.364, 10.065], [-1.609, 4.828, 10.065], [-3.218, 9.655, 10.065], [-5.9, 10.192, 10.065], [-6.705, 12.606, 9.24], [-7.778, 8.314, 9.24], [1.877, 1.877, 9.24], [0.268, 6.705, 9.24], [-0.805, 2.414, 9.24], [-2.414, 7.242, 9.24], [-5.096, 7.778, 9.24], [-9.924, 10.996, 7.657], [-7.242, 10.46, 7.657], [2.414, 4.023, 7.657], [-2.95, 5.096, 7.657], [-0.268, 4.56, 7.657], [-1.877, 9.387, 7.657], [-4.56, 9.924, 7.657], [-5.364, 12.337, 7.0], [-6.437, 8.046, 7.0], [-8.046, 12.874, 7.0], [-2.146, 2.682, 7.0], [0.536, 2.146, 7.0], [-1.073, 6.973, 7.0], [-3.755, 7.51, 7.0]]}, "structure_after_dft": {"cell_A": [[3.755, 3.755, 0.0], [-11.265, 11.265, 0.0], [0.0, 0.0, 26.604]], "symbols": ["Sn", "Sn", "O", "O", "Sn", "Sn", "O", "O", "Sn", "Sn", "O", "O", "Sn", "Sn", "O", "O", "Sn", "Sn", "O", "O", "Sn", "Sn", "O", "O", "Re", "Re", "Re", "Re", "Re", "Re", "Re", "Re", "Re", "Re", "Re", "Re", "Re", "Re", "Re", "Re", "Re", "Re", "Re", "Re", "Re", "Re", "Re", "Re", "Re", "Re", "Re", "Re", "Re", "Re", "Re", "Re", "Re", "Re", "Re", "Re", "Re", "Re", "Re", "Re", "Re", "Re", "Re", "Re", "Re", "Re", "Re", "Re", "Re", "Re", "Re", "Re", "Re", "Re", "Re", "Re"], "positions_A": [[-9.186, 9.347, 19.44], [-7.465, 11.406, 17.159], [-9.25, 11.377, 18.605], [-7.411, 9.39, 18.204], [-9.069, 13.361, 19.672], [-7.247, 15.309, 17.389], [-8.971, 15.401, 18.725], [-7.374, 13.237, 18.308], [-5.069, 6.259, 19.403], [-3.161, 8.131, 17.055], [-5.192, 7.914, 17.986], [-2.978, 6.419, 18.238], [-5.362, 9.605, 19.35], [-3.436, 11.446, 16.947], [-5.544, 11.311, 18.049], [-3.317, 9.795, 18.542], [-1.374, 2.409, 19.669], [0.534, 4.248, 17.371], [-1.215, 4.405, 18.591], [0.406, 2.266, 18.391], [-1.214, 6.428, 19.492], [0.783, 8.165, 17.185], [-1.084, 8.253, 18.195], [0.683, 6.278, 18.296], [1.089, 4.286, 14.792], [0.003, 0.004, 14.785], [-1.616, 4.819, 14.83], [-3.216, 9.666, 14.894], [-4.308, 5.336, 14.756], [-5.88, 10.221, 14.744], [-8.572, 10.728, 14.822], [1.868, 1.87, 14.038], [-6.682, 12.641, 14.032], [-0.827, 2.437, 14.039], [-2.415, 7.221, 14.036], [0.233, 6.68, 14.037], [-5.09, 7.778, 14.064], [-7.776, 8.343, 14.033], [2.414, 4.023, 12.464], [-9.924, 10.996, 12.464], [-0.268, 4.56, 12.464], [-1.877, 9.387, 12.464], [-2.95, 5.096, 12.464], [-4.56, 9.924, 12.464], [-7.242, 10.46, 12.464], [-8.046, 12.874, 11.671], [-5.364, 12.337, 11.671], [0.536, 2.146, 11.671], [-1.073, 6.973, 11.671], [-2.146, 2.682, 11.671], [-3.755, 7.51, 11.671], [-6.437, 8.046, 11.671], [3.755, 3.755, 10.059], [-8.583, 10.728, 10.059], [1.073, 4.291, 10.059], [-4.291, 5.364, 10.059], [-1.609, 4.828, 10.059], [-3.218, 9.655, 10.059], [-5.9, 10.192, 10.059], [-6.705, 12.606, 9.258], [-7.778, 8.314, 9.258], [1.877, 1.877, 9.258], [0.268, 6.705, 9.258], [-0.805, 2.414, 9.258], [-2.414, 7.242, 9.258], [-5.096, 7.778, 9.258], [-9.924, 10.996, 7.668], [-7.242, 10.46, 7.668], [2.414, 4.023, 7.668], [-2.95, 5.096, 7.668], [-0.268, 4.56, 7.668], [-1.877, 9.387, 7.668], [-4.56, 9.924, 7.668], [-5.364, 12.337, 6.98], [-6.437, 8.046, 6.98], [-8.046, 12.874, 6.98], [-2.146, 2.682, 6.98], [0.536, 2.146, 6.98], [-1.073, 6.973, 6.98], [-3.755, 7.51, 6.98]]}}, {"contact_thickness": "10 planes", "contact_strains": [0.0171, -0.0302], "area_A2": 84.59, "weight": 0.5, "values": {"electron_barrier_eV": 1.659, "hole_barrier_eV": 2.33, "work_function_of_slab_underside_eV": 4.798, "vacuum_level_change_on_adding_sheet_eV": -0.948, "rigid_work_of_separation_J_per_m2": 1.809, "spacing_between_outer_planes_A": 2.379}, "largest_force_eV_per_A": 0.027, "structure_from_learned_potential": {"cell_A": [[3.755, 3.755, 0.0], [-11.265, 11.265, 0.0], [0.0, 0.0, 29.014]], "symbols": ["Sn", "Sn", "O", "O", "Sn", "Sn", "O", "O", "Sn", "Sn", "O", "O", "Sn", "Sn", "O", "O", "Sn", "Sn", "O", "O", "Sn", "Sn", "O", "O", "Re", "Re", "Re", "Re", "Re", "Re", "Re", "Re", "Re", "Re", "Re", "Re", "Re", "Re", "Re", "Re", "Re", "Re", "Re", "Re", "Re", "Re", "Re", "Re", "Re", "Re", "Re", "Re", "Re", "Re", "Re", "Re", "Re", "Re", "Re", "Re", "Re", "Re", "Re", "Re", "Re", "Re", "Re", "Re", "Re", "Re", "Re", "Re", "Re", "Re", "Re", "Re", "Re", "Re", "Re", "Re", "Re", "Re", "Re", "Re", "Re", "Re", "Re", "Re", "Re", "Re", "Re", "Re", "Re", "Re"], "positions_A": [[-9.121, 9.433, 21.818], [-7.338, 11.443, 19.524], [-9.18, 11.423, 20.909], [-7.306, 9.484, 20.613], [-9.017, 13.394, 21.996], [-7.186, 15.335, 19.736], [-8.943, 15.413, 21.025], [-7.298, 13.269, 20.643], [-5.058, 6.232, 21.815], [-3.167, 8.098, 19.482], [-5.159, 7.927, 20.411], [-3.02, 6.365, 20.678], [-5.309, 9.662, 21.762], [-3.378, 11.488, 19.389], [-5.419, 11.392, 20.436], [-3.293, 9.834, 20.896], [-1.352, 2.408, 22.014], [0.531, 4.262, 19.738], [-1.193, 4.4, 20.962], [0.435, 2.279, 20.73], [-1.209, 6.392, 21.891], [0.735, 8.164, 19.565], [-1.162, 8.214, 20.572], [0.679, 6.297, 20.652], [1.088, 4.282, 17.182], [-0.007, -0.002, 17.18], [-1.585, 4.811, 17.251], [-3.213, 9.666, 17.313], [-4.285, 5.37, 17.163], [-5.893, 10.18, 17.15], [-8.602, 10.74, 17.234], [1.875, 1.887, 16.487], [-6.694, 12.632, 16.485], [-0.81, 2.418, 16.49], [-2.403, 7.215, 16.492], [0.257, 6.685, 16.483], [-5.087, 7.774, 16.467], [-7.783, 8.348, 16.495], [2.414, 4.023, 14.897], [-9.924, 10.996, 14.897], [-0.268, 4.56, 14.897], [-1.877, 9.387, 14.897], [-2.95, 5.096, 14.897], [-4.56, 9.924, 14.897], [-7.242, 10.46, 14.897], [-8.046, 12.874, 14.1], [-5.364, 12.337, 14.1], [0.536, 2.146, 14.1], [-1.073, 6.973, 14.1], [-2.146, 2.682, 14.1], [-3.755, 7.51, 14.1], [-6.437, 8.046, 14.1], [3.755, 3.755, 12.483], [-8.583, 10.728, 12.483], [1.073, 4.291, 12.483], [-4.291, 5.364, 12.483], [-1.609, 4.828, 12.483], [-3.218, 9.655, 12.483], [-5.9, 10.192, 12.483], [-6.705, 12.606, 11.685], [-7.778, 8.314, 11.685], [1.877, 1.877, 11.685], [0.268, 6.705, 11.685], [-0.805, 2.414, 11.685], [-2.414, 7.242, 11.685], [-5.096, 7.778, 11.685], [-9.924, 10.996, 10.072], [-7.242, 10.46, 10.072], [2.414, 4.023, 10.072], [-2.95, 5.096, 10.072], [-0.268, 4.56, 10.072], [-1.877, 9.387, 10.072], [-4.56, 9.924, 10.072], [-5.364, 12.337, 9.242], [-6.437, 8.046, 9.242], [-8.046, 12.874, 9.242], [-2.146, 2.682, 9.242], [0.536, 2.146, 9.242], [-1.073, 6.973, 9.242], [-3.755, 7.51, 9.242], [-8.583, 10.728, 7.66], [-5.9, 10.192, 7.66], [3.755, 3.755, 7.66], [-1.609, 4.828, 7.66], [1.073, 4.291, 7.66], [-4.291, 5.364, 7.66], [-3.218, 9.655, 7.66], [-7.778, 8.314, 7.0], [-5.096, 7.778, 7.0], [-6.705, 12.606, 7.0], [-0.805, 2.414, 7.0], [1.877, 1.877, 7.0], [0.268, 6.705, 7.0], [-2.414, 7.242, 7.0]]}, "structure_after_dft": {"cell_A": [[3.755, 3.755, 0.0], [-11.265, 11.265, 0.0], [0.0, 0.0, 29.014]], "symbols": ["Sn", "Sn", "O", "O", "Sn", "Sn", "O", "O", "Sn", "Sn", "O", "O", "Sn", "Sn", "O", "O", "Sn", "Sn", "O", "O", "Sn", "Sn", "O", "O", "Re", "Re", "Re", "Re", "Re", "Re", "Re", "Re", "Re", "Re", "Re", "Re", "Re", "Re", "Re", "Re", "Re", "Re", "Re", "Re", "Re", "Re", "Re", "Re", "Re", "Re", "Re", "Re", "Re", "Re", "Re", "Re", "Re", "Re", "Re", "Re", "Re", "Re", "Re", "Re", "Re", "Re", "Re", "Re", "Re", "Re", "Re", "Re", "Re", "Re", "Re", "Re", "Re", "Re", "Re", "Re", "Re", "Re", "Re", "Re", "Re", "Re", "Re", "Re", "Re", "Re", "Re", "Re", "Re", "Re"], "positions_A": [[-9.168, 9.35, 21.841], [-7.444, 11.411, 19.556], [-9.239, 11.379, 21.001], [-7.394, 9.4, 20.604], [-9.06, 13.356, 22.072], [-7.237, 15.306, 19.794], [-8.967, 15.395, 21.118], [-7.36, 13.238, 20.713], [-5.068, 6.248, 21.801], [-3.161, 8.117, 19.451], [-5.185, 7.91, 20.388], [-2.983, 6.401, 20.636], [-5.348, 9.606, 21.751], [-3.423, 11.452, 19.345], [-5.525, 11.319, 20.451], [-3.311, 9.791, 20.938], [-1.375, 2.405, 22.069], [0.535, 4.239, 19.775], [-1.214, 4.393, 20.99], [0.411, 2.259, 20.798], [-1.221, 6.416, 21.891], [0.775, 8.151, 19.578], [-1.094, 8.238, 20.592], [0.679, 6.269, 20.698], [1.082, 4.284, 17.192], [0.005, 0.004, 17.186], [-1.62, 4.811, 17.228], [-3.217, 9.665, 17.294], [-4.31, 5.337, 17.159], [-5.877, 10.219, 17.148], [-8.566, 10.737, 17.222], [1.871, 1.873, 16.443], [-6.68, 12.642, 16.435], [-0.828, 2.43, 16.444], [-2.414, 7.219, 16.447], [0.235, 6.678, 16.438], [-5.091, 7.778, 16.465], [-7.777, 8.345, 16.445], [2.414, 4.023, 14.874], [-9.924, 10.996, 14.874], [-0.268, 4.56, 14.874], [-1.877, 9.387, 14.874], [-2.95, 5.096, 14.874], [-4.56, 9.924, 14.874], [-7.242, 10.46, 14.874], [-8.046, 12.874, 14.077], [-5.364, 12.337, 14.077], [0.536, 2.146, 14.077], [-1.073, 6.973, 14.077], [-2.146, 2.682, 14.077], [-3.755, 7.51, 14.077], [-6.437, 8.046, 14.077], [3.755, 3.755, 12.481], [-8.583, 10.728, 12.481], [1.073, 4.291, 12.481], [-4.291, 5.364, 12.481], [-1.609, 4.828, 12.481], [-3.218, 9.655, 12.481], [-5.9, 10.192, 12.481], [-6.705, 12.606, 11.679], [-7.778, 8.314, 11.679], [1.877, 1.877, 11.679], [0.268, 6.705, 11.679], [-0.805, 2.414, 11.679], [-2.414, 7.242, 11.679], [-5.096, 7.778, 11.679], [-9.924, 10.996, 10.068], [-7.242, 10.46, 10.068], [2.414, 4.023, 10.068], [-2.95, 5.096, 10.068], [-0.268, 4.56, 10.068], [-1.877, 9.387, 10.068], [-4.56, 9.924, 10.068], [-5.364, 12.337, 9.261], [-6.437, 8.046, 9.261], [-8.046, 12.874, 9.261], [-2.146, 2.682, 9.261], [0.536, 2.146, 9.261], [-1.073, 6.973, 9.261], [-3.755, 7.51, 9.261], [-8.583, 10.728, 7.686], [-5.9, 10.192, 7.686], [3.755, 3.755, 7.686], [-1.609, 4.828, 7.686], [1.073, 4.291, 7.686], [-4.291, 5.364, 7.686], [-3.218, 9.655, 7.686], [-7.778, 8.314, 6.99], [-5.096, 7.778, 6.99], [-6.705, 12.606, 6.99], [-0.805, 2.414, 6.99], [1.877, 1.877, 6.99], [0.268, 6.705, 6.99], [-2.414, 7.242, 6.99]]}}], "notes_on_the_results": {"notes": ["the sheet is chemically bound, by over 1 J/m², so mixed states may lie in its gap, and the barriers only say where the free sheet's edges would lie"]}, "run_times": ["starting structure from the learned potential PET-MAD, 2 runs (80 to 94 atoms): 87 to 134 s each on 16 vCPUs (AMD EPYC).", "r²SCAN+rVV10 relaxation in our DFT code, 2 runs (80 to 94 atoms): 686 to 902 s each on 16 vCPUs (AMD EPYC).", "r²SCAN+rVV10 single point in our DFT code, 2 runs (80 to 94 atoms): 185 to 236 s each on 60 vCPUs (AMD EPYC).", "r²SCAN+rVV10 single points on the whole and its two parts in our DFT code, 2 runs (80 to 94 atoms): 231 to 333 s each on 16 vCPUs (AMD EPYC)."]}